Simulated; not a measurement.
{"film": "amorphous In–Ga oxide (In:Ga = 1:2)", "defect": "a proton", "series": "Protons in whole cells of amorphous In–Ga–Zn oxides, from film to film", "method": "Plane-wave PAW DFT in our DFT code, at the one k-point (¼, ¼, ¼) and at the film's own fixed lattice. r²SCAN found the structures, with the middle of a smooth cutoff at 330 eV in the searches and then at 540 eV. HSE06, DD-PBE0 and HISS are single points at those structures, at 510 eV. DD-PBE0 has 1/ε∞ = 0.284 of exact exchange, by the film's calculated ε∞, and HISS is a double range-separated hybrid. An even number of electrons was relaxed without spin, and then tested for a lower magnetic state in r²SCAN, but not in the hybrids. \"HSE06, relaxed\" has each structure converged again in HSE06. The search alone was at the k-point (½, ½, ½). A site is named by the metals about its O in the perfect film. The proton was relaxed from three starts on every O, and from more on the lower ones, with no anneal of the film. The hydride was relaxed in holes throughout the cell, and again about the lowest. A minimum or a hop wasn't kept if its atoms that move over 0.5 Å are 20 or more, and form a chain across the cell, and so join their own images. A glass can relax for good when it's disturbed. So at low or limiting minima the defect was undone and the film relaxed, and any gain of over 0.05 eV was added back there, and at each minimum that is nearer to that film than to the first. That test can miss a gain, so a low site may still owe some of its depth to one. It can also find a gain that a form hadn't taken, which puts that form too high. At −1, H was also searched throughout the cell as a hydroxyl beside two electrons that metals trap, mostly by drawing two metals together as the O between them made way. That search was at (¼, ¼, ¼), and passed over any form whose undoing left the glass itself lower. Each such form has its own correction for images. It had no hops, so how fast it arises is unknown. Hops between those minima were then tried in rounds, the likeliest to carry the flow first, by nudged elastic bands or from guessed saddles, and each saddle was converged and relaxed down both sides. It gets the lesser of their gains, and lies no lower than either. A converged elastic band also joins its own ends, at its top, and a low one that failed to was run longer, with twice the images. A band can step over a narrow saddle or a gain, or pass through a minimum or a hop that spans the cell, and so may join its ends too low. The search paired only minima whose O lie within 3.5 Å in the perfect film, and tried at most two hops between two O. But the film can shift two O together, so a last stage also allowed pairs whose O lie further apart, and any hop that was guessed to be low. It tried those that were likely to lower the way across, in up to six rounds. The long-range barrier is the top of the lowest way that was found from a site to its own periodic image, over the cell's lowest site, without the zero-point energy. The diffusivity D is that of one defect in equilibrium on the whole periodic network, as the mean of three axes. The search aims at the lowest way in any direction, so D is often that of one channel, which repeats from cell to cell. Rates are from harmonic transition-state theory with quantum modes and no thermal expansion, times Skodje and Truhlar's tunnelling factor for a parabolic barrier. A prefactor is one saddle's rate divided by exp(−barrier/kT), so it includes the zero-point energy, which the barrier leaves out. Every method's rate has r²SCAN's prefactor, in which any other mode within 15 cm⁻¹ of zero counts as 15. The modes are the whole cell's, at the search's settings. A site's share of the time includes its vibrations' free energy, and a rate from the lowest site counts only for that site's share. Only the sites and saddles that matter most were converged at 540 eV, and have their own hybrids and modes. The rest keep the search's energies, moved as those moved on average, though a hybrid can reorder them by a few tenths of an eV. A linear fit of ours, of the hybrids' energies to interatomic distances, then picked any further minima of charge +1 that a hybrid might put under the lowest, and up to three of those were converged too. One was passed over if it lay in another relaxed film, or if its own or a neighbour's undoing showed a gain in r²SCAN, or by that fit one of over half its depth in a hybrid. No value is the fit's. It also picked saddles to converge, where their assumed heights made a hybrid's way across seem too low or too high. A step's free energy is never taken as lower than that of either end. Where unconverged minima more than halved D in that way, the weightiest were converged too. A missed hop would make D too low, and a missed deeper site too high. A real film also has rarer and deeper sites than one cell, and other defects that trap, so fewer defects should move more slowly there. A formation energy has the Fermi level at the same method's conduction edge, with the atoms at rest, counts O from ½O₂ and H from ½H₂, and has Kumagai and Oba's correction for a charge's images, as the mean over the cell's converged structures at that charge. The level is the Fermi level at which the lowest forms that were found at the two charges tie, wherever they lie in the cell. It's counted from that edge, so one in the gap is negative. D at the edge is for the Fermi level at the conduction edge, if the proton freely becomes the cell's lowest hydride or, where that was searched, its lowest hydroxyl beside two trapped electrons, which are assumed not to move. It counts H's own three modes in each. A hydride can in fact hop, which may raise it by several decades where the (+1/−1) level is in the gap, while a lower form at −1 would lower it. In, Ga and Zn count as bonded to O within 2.65, 2.35 and 2.5 Å, and to H within 2.45, 2.2 and 2.25. A bond to O is broken or made if it passes that by 0.15 Å on both sides.", "film's_making": "The film is modelled by 8 cubic, periodic and stoichiometric cells of 180 atoms, with no surface and no hydrogen of their own. A learned potential cooled each from a melt, at 10 K/ps from 1,900 to 700 K, at no pressure. r²SCAN relaxed the cells to zero pressure, though a cube keeps a shear stress of about 1 GPa, and aged them: it put a vacancy (neutral, and +2) or a proton at each O, or a hydride beside each metal atom, relaxed, undid that and relaxed again, and kept any form that was over 0.04 eV lower with no O–O or metal–metal bond. A wider search can still find lower ones. A sputtered or ALD film isn't made so, and its structure may differ.", "known_errors": "In six cells of different compositions, r²SCAN's search went on with more starts at every O and about 70% more hops, but within its limits on which minima it pairs. That moved the barrier by at most 0.04 eV (3%), and D at 300 °C by at most 0.4 of a decade. An anneal by a learned potential, of 32 ps at up to 900 K, then led to a deeper site in two, by 0.12 and 0.18 eV (9 and 15% of the barrier, and about a decade in D), or in all six, by up to 0.5, if changes that span the cell count. In 14 cells the lowest site and the two weightiest saddles were converged again in a cell eight times as large, in r²SCAN at the lower cutoff and with no new search. The heights of 27 saddles moved by 0.12 eV (root mean square; 9% of the mean barrier), and by up to 0.3, while 1 didn't converge. None of those cells was of lowered density. Some of a site's depth in a hybrid may be a gain of the film's that r²SCAN lacks. The remaining tests were of single hops in such films. At the full cutoff and with opposite finite differences, 12 hops' r²SCAN prefactors moved by 0.08 of a decade (root mean square; 20%), but the harmonic approximation itself wasn't tested. At the same structures, 31 r²SCAN barriers differed in VASP by 0.05 eV (root mean square; 6%). Against the RPA at the same structures, 36 barriers of defects with H were on average 12% lower in r²SCAN, and 7 to 8% in HSE06 and DD-PBE0, while HISS's scattered by 12%. For 24 of bare vacancies, the root mean square difference was 5% in HSE06 and DD-PBE0, 10% in r²SCAN and 14% in HISS.", "lab_check": "For H⁺ in crystalline In₂O₃, HSE06's diffusivity at 450 °C was 6 times the measured one, within our bar of 30 times, but its activation energy was 44% (0.21 eV) too high, which misses our bar of 25%. In amorphous InGaZnO₄, HSE06's diffusivity (a geometric mean of eight cells) was off from four measured ones by a factor of 12 (from the logarithms' root mean square), within the bar of 30, being about 12 times too low at 100 °C and 19 times too high at 400. Its activation energy was 54% (0.44 eV) over the slope through those four, which misses the bar of 25%, and the other methods' were 46 to 68% over. The search was widened after the first comparison, in which HSE06 had a factor of 14 and 61%. The four are from one study, by way of a later paper's figure, of films rich in H whose ratio we took to be 1:1:1, and don't lie on one line: deuterium's slope up to 200 °C is 0.89 eV, and H's from 300 °C is 1.29. In crystalline ZnO, where we set no bar as measured slopes disagree, HSE06's diffusivity at 300 °C was about 85 times two measured ones, which traps may lower. Models of films' anneals and transistors' drift that were built on like calculations have missed their tests against measurements.", "cell": {"name": "cell 1", "atoms": "In24 Ga48 O108", "side_Å": 13.02, "film's_density_g/cm³": 5.82, "defects_per_cm³": "5e+20"}, "search": "482 relaxations and 429 tried hops (69 of them in the last stage) gave 386 minima and 330 saddles that were kept. Of those, 9 sites and 18 tops were converged at 540 eV and kept, which in r²SCAN at 300 °C have 93% of the defect's time and 65% of the resistance. The main ones are given.", "lowest_sites": [{"site": "O 95 (In2Ga)", "hydrogen": [{"nearest_O_Å": 0.977, "next_O_Å": 1.87, "between_those_O_Å": 2.81, "nearest_O's_metals": "In at 2.07 Å (6 O), In at 2.17 Å (5 O)", "Bader_charge_e": 0.6}], "film's_change": {"furthest_move": "O by 1.08 Å", "move_over_0.5_Å": "2 O", "bonds_broken": "1 Ga–O"}, "over_the_lowest_eV": {"r²SCAN": 0.0, "HSE06": 0.03, "DD-PBE0": 0.07, "HISS": 0.16, "HSE06, relaxed": 0.03}, "share_of_the_defect's_time_in_r²SCAN": {"100 °C": "71%", "400 °C": "42%"}}, {"site": "O 79 (InGa2)", "hydrogen": [{"nearest_O_Å": 0.983, "next_O_Å": 1.59, "between_those_O_Å": 2.56, "nearest_O's_metals": "Ga at 1.87 Å (5 O), In at 2.18 Å (6 O)", "Bader_charge_e": 0.63}], "film's_change": {"furthest_move": "Ga by 1.19 Å", "move_over_0.5_Å": "2 Ga and 3 O", "bonds_broken": "3 Ga–O", "bonds_made": "2 Ga–O"}, "over_the_lowest_eV": {"r²SCAN": 0.04, "HSE06": 0.0, "DD-PBE0": 0.0, "HISS": 0.0, "HSE06, relaxed": 0.0}, "share_of_the_defect's_time_in_r²SCAN": {"100 °C": "3%", "400 °C": "4%"}, "notes": ["This site came from another search of the cell, and was added once this one had ended. No hop from it or form at −1 about it was tried here, so the long-range barrier and D hold only once it's in equilibrium with the other sites. The lowest way out of it that a search at a single site found was 1.65 eV high in r²SCAN."]}], "lowest_way_across_in_r²SCAN": {"steps": 18, "sites": "O 126 (In2Ga), O 103 (In2Ga2), O 120 (InGa2), O 125 (In2Ga), O 133 (InGa2), O 175 (Ga3), O 126 (In2Ga)"}, "limiting_steps": [{"step": "the proton turns on its O", "top": "a saddle", "sites": ["In2Ga"], "H_moves_Å": 2.56, "film's_change": {"furthest_move": "O by 0.66 Å", "move_over_0.5_Å": "1 O"}, "hydrogen": [{"nearest_O_Å": 0.962, "next_O_Å": 2.41, "between_those_O_Å": 3.14, "nearest_O's_metals": "Ga at 1.96 Å (5 O), In at 2.08 Å (5 O)", "Bader_charge_e": 0.53}], "atoms_within_3.5_Å_of_the_moving_H_xyz": "H 0.00 0.00 0.00; O 0.70 0.49 0.45; In -2.22 -0.33 0.31; In 2.30 -0.44 -0.50; O -0.79 -2.26 0.23; Ga 0.20 2.38 0.50; O -1.55 1.80 0.89; O -1.75 -0.40 -1.81; O 1.31 -0.64 -2.32; O -1.60 -0.68 2.22; Ga -0.40 -0.73 -3.01; Ga -0.51 -2.19 2.27; O 1.62 2.83 -0.64; O 1.06 -1.37 2.95; O 2.50 -2.28 0.51", "imaginary_wavenumber_cm⁻¹": 374, "over_the_lowest_site_eV": {"r²SCAN": 1.34, "HSE06": 1.32, "DD-PBE0": 1.35, "HISS": 1.46, "HSE06, relaxed": 1.32}, "prefactor_from_r²SCAN's_lowest_site_THz": {"100 °C": 4.4, "200 °C": 4.9, "300 °C": 5.2, "400 °C": 5.5}, "share_of_the_network's_resistance_in_r²SCAN": {"100 °C": "30%", "400 °C": "12%"}, "sets_the_barrier_in": ["r²SCAN"]}, {"step": "the film rearranges about the defect", "top": "a saddle", "sites": ["In2Ga"], "H_moves_Å": 0.31, "film's_change": {"furthest_move": "Ga by 1.02 Å", "move_over_0.5_Å": "1 Ga and 2 O", "bonds_broken": "1 Ga–O", "bonds_made": "1 Ga–O"}, "hydrogen": [{"nearest_O_Å": 0.991, "next_O_Å": 1.86, "between_those_O_Å": 2.82, "nearest_O's_metals": "In at 2.07 Å (5 O), In at 2.14 Å (5 O)", "Bader_charge_e": 0.61}], "atoms_within_3.5_Å_of_the_moving_H_xyz": "H 0.00 0.00 0.00; O -0.61 0.59 -0.51; O 1.46 -1.01 0.54; Ga 2.40 0.56 0.35; In -1.86 -0.70 -1.55; In -1.67 1.92 0.79; O 1.84 1.58 -1.13; O -2.15 -1.80 0.15; Ga 0.90 1.08 -2.62; O 0.07 2.69 1.50; In 1.47 -2.73 -0.62; O -0.56 0.02 -3.23; O -2.45 0.53 2.18; O 1.41 -1.87 -2.58", "imaginary_wavenumber_cm⁻¹": 134, "over_the_lowest_site_eV": {"r²SCAN": 1.19, "HSE06": 1.24, "DD-PBE0": 1.29, "HISS": 1.43, "HSE06, relaxed": 1.24}, "prefactor_from_r²SCAN's_lowest_site_THz": {"100 °C": 3.3, "200 °C": 3.3, "300 °C": 3.3, "400 °C": 3.3}, "share_of_the_network's_resistance_in_r²SCAN": {"100 °C": "2%", "400 °C": "11%"}}, {"step": "the proton turns on its O", "top": "a saddle", "sites": ["InGa2"], "H_moves_Å": 2.25, "film's_change": {"furthest_move": "O by 1.03 Å", "move_over_0.5_Å": "1 O", "bonds_broken": "1 Ga–O"}, "hydrogen": [{"nearest_O_Å": 0.965, "next_O_Å": 2.32, "between_those_O_Å": 2.7, "nearest_O's_metals": "Ga at 1.87 Å (5 O), In at 2.13 Å (6 O)", "Bader_charge_e": 0.57}], "atoms_within_3.5_Å_of_the_moving_H_xyz": "H 0.00 0.00 0.00; O 0.53 -0.81 0.03; Ga 0.88 -0.95 1.87; O 0.31 0.88 2.13; O 1.29 1.79 -0.84; In 1.19 -0.72 -1.99; O -2.02 1.40 0.00; In -0.28 2.43 0.70; O -0.61 0.63 -2.43; Ga -2.32 0.89 -1.72; O -0.69 -1.57 2.69; O -0.38 -2.41 -2.09; Ga 0.47 2.47 -2.35", "imaginary_wavenumber_cm⁻¹": 263, "over_the_lowest_site_eV": {"r²SCAN": 1.38, "HSE06": 1.4, "DD-PBE0": 1.44, "HISS": 1.57, "HSE06, relaxed": 1.41}, "prefactor_from_r²SCAN's_lowest_site_THz": {"100 °C": 5.0, "200 °C": 5.3, "300 °C": 5.5, "400 °C": 5.7}, "share_of_the_network's_resistance_in_r²SCAN": {"100 °C": "9%", "400 °C": "5%"}, "sets_the_barrier_in": ["HSE06", "DD-PBE0", "HSE06, relaxed"]}, {"step": "the proton turns on its O", "top": "a saddle", "sites": ["In2Ga2"], "H_moves_Å": 1.31, "film's_change": {"furthest_move": "O by 1.13 Å", "move_over_0.5_Å": "4 O", "bonds_broken": "3 In–O and 3 Ga–O", "bonds_made": "1 In–O"}, "hydrogen": [{"nearest_O_Å": 1.015, "next_O_Å": 1.56, "between_those_O_Å": 2.57, "nearest_O's_metals": "Ga at 1.93 Å (5 O), In at 2.09 Å (6 O)", "Bader_charge_e": 0.61}], "atoms_within_3.5_Å_of_the_moving_H_xyz": "H 0.00 0.00 0.00; O -0.28 -0.86 -0.47; O 0.32 1.41 0.59; In -1.72 1.40 0.53; In 1.45 -2.02 -0.43; In 2.16 1.42 -0.23; Ga -1.71 -2.04 0.08; O -1.63 1.00 -1.91; O 0.85 -1.83 1.92; O 1.62 1.01 -2.23; O 2.84 -0.59 0.53; O -1.54 0.51 2.48; O -2.95 -0.39 0.21; Ga -0.18 -0.66 2.93; Ga -0.10 0.81 -2.92; O -0.09 -3.40 0.03; O 1.36 0.36 3.18", "imaginary_wavenumber_cm⁻¹": 117, "over_the_lowest_site_eV": {"r²SCAN": 1.41, "HSE06": 1.42, "DD-PBE0": 1.46, "HISS": 1.56, "HSE06, relaxed": 1.42}, "prefactor_from_r²SCAN's_lowest_site_THz": {"100 °C": 8.5, "200 °C": 8.1, "300 °C": 7.7, "400 °C": 7.3}, "share_of_the_network's_resistance_in_r²SCAN": {"100 °C": "7%", "400 °C": "4%"}, "sets_the_barrier_in": ["HISS"]}], "long-range_barrier_eV": {"r²SCAN": 1.34, "HSE06": 1.4, "DD-PBE0": 1.45, "HISS": 1.56, "HSE06, relaxed": 1.41}, "its_range_across_methods": {"eV": 0.22, "percent_of_their_mean": 16}, "that_barrier_plus_the_lowest_site's_formation_energy_eV": {"r²SCAN": 0.3, "HSE06": 0.52, "DD-PBE0": 0.95, "HISS": 0.86, "HSE06, relaxed": 0.55}, "level_(+1/−1)_between_the_lowest_forms,_with_H⁻_alone_at_−1,_from_the_conduction_edge_eV": {"r²SCAN": 0.83, "HSE06": 0.68, "DD-PBE0": 0.27, "HISS": 0.39, "HSE06, relaxed": 0.65}, "that_level_with_the_lower_of_H⁻_and_a_hydroxyl_beside_two_trapped_electrons_eV": {"r²SCAN": 0.57, "HSE06": 0.33, "DD-PBE0": -0.09, "HISS": 0.05, "HSE06, relaxed": 0.3}, "methods_agree_on_that_one's_sign": false, "diffusivity": {"100 °C": {"log10_of_D_in_cm²/s": {"r²SCAN": -19.4, "HSE06": -19.2, "DD-PBE0": -19.4, "HISS": -21.3, "HSE06, relaxed": -19.2}, "range_in_decades": 2.1, "log10_of_D_at_the_edge": {"r²SCAN": -19.4, "HSE06": -19.2, "DD-PBE0": -22.4, "HISS": -21.4, "HSE06, relaxed": -19.2}, "proton's_over_deuteron's_in_r²SCAN": 1.7}, "200 °C": {"log10_of_D_in_cm²/s": {"r²SCAN": -15.5, "HSE06": -15.5, "DD-PBE0": -15.7, "HISS": -17.0, "HSE06, relaxed": -15.5}, "range_in_decades": 1.5, "log10_of_D_at_the_edge": {"r²SCAN": -15.5, "HSE06": -15.5, "DD-PBE0": -18.0, "HISS": -17.2, "HSE06, relaxed": -15.5}, "proton's_over_deuteron's_in_r²SCAN": 1.5}, "300 °C": {"log10_of_D_in_cm²/s": {"r²SCAN": -13.1, "HSE06": -13.2, "DD-PBE0": -13.3, "HISS": -14.3, "HSE06, relaxed": -13.1}, "range_in_decades": 1.2, "log10_of_D_at_the_edge": {"r²SCAN": -13.1, "HSE06": -13.2, "HSE06, relaxed": -13.1}, "proton's_over_deuteron's_in_r²SCAN": 1.4}, "400 °C": {"log10_of_D_in_cm²/s": {"r²SCAN": -11.4, "HSE06": -11.5, "DD-PBE0": -11.6, "HISS": -12.4, "HSE06, relaxed": -11.5}, "range_in_decades": 1.0, "log10_of_D_at_the_edge": {"r²SCAN": -11.4, "HSE06": -11.5, "DD-PBE0": -13.0, "HISS": -12.6, "HSE06, relaxed": -11.5}, "proton's_over_deuteron's_in_r²SCAN": 1.4}}, "Arrhenius_fit_of_D": {"activation_energy_eV": {"r²SCAN": 1.33, "HSE06": 1.29, "DD-PBE0": 1.3, "HISS": 1.48, "HSE06, relaxed": 1.28}, "log10_of_D0_in_cm²/s": {"r²SCAN": -1.4, "HSE06": -1.8, "DD-PBE0": -1.9, "HISS": -1.3, "HSE06, relaxed": -1.8}}, "notes": ["The defect was undone at 58 minima of charge +1, and gains of up to 0.28 eV were added back at 33 of all 386.", "The last stage ended with some hops still worth trying."], "run_times": ["rough r²SCAN relaxations of a search, in our DFT code, 9 runs (180 atoms): 26 to 86 s each on 8 vCPUs (AMD EPYC, Intel Xeon).", "rough r²SCAN searches for saddles, from guesses or nudged elastic bands, with their descents, in our DFT code, 120 runs (181 atoms): 28 to 145 s each on one H200.", "rough r²SCAN relaxations of a search, in our DFT code, 53 runs (180 atoms): 7 to 18 s each on one H200.", "rough r²SCAN nudged elastic bands with twice the images, and their saddles and descents, in our DFT code, 2 runs (181 atoms): 82 to 98 s each on one H200.", "rough r²SCAN searches for saddles, from guesses or nudged elastic bands, with their descents, in our DFT code, 69 runs (181 atoms): 78 to 1,295 s each on 8 vCPUs (AMD EPYC, Intel Xeon).", "rough r²SCAN relaxations of a search, in our DFT code, 2 runs (180 atoms): 12 to 16 s each on one H100.", "r²SCAN relaxation and single point, in our DFT code, 7 runs (181 atoms): 12 to 19 s each on one H200.", "single points in HSE06, DD-PBE0, HISS, with the search for lower states, in our DFT code, 19 runs (181 atoms): 37 to 56 s each on one H200.", "HSE06 relaxation and single point, in our DFT code, 7 runs (181 atoms): 20 to 30 s each on one H200.", "the whole cell's rough r²SCAN force constants, by finite differences, in our DFT code, 19 runs (181 atoms): 129 to 168 s each on one H200.", "r²SCAN saddle search and single point, in our DFT code, 12 runs (181 atoms): 13 to 20 s each on one H200.", "HSE06 saddle search and single point, in our DFT code, 12 runs (181 atoms): 26 to 37 s each on one H200.", "the molecule H₂ in each method, in our DFT code (2 atoms): 43 s on one H200.", "r²SCAN saddle search and single point, in our DFT code, 6 runs (181 atoms): 211 to 243 s each on 8 vCPUs (AMD EPYC).", "single points in HSE06, DD-PBE0, HISS, with the search for lower states, in our DFT code, 11 runs (180 to 181 atoms): 40 to 50 s each on one H100.", "HSE06 saddle search and single point, in our DFT code, 6 runs (181 atoms): 28 to 35 s each on one H100.", "the whole cell's rough r²SCAN force constants, by finite differences, in our DFT code, 8 runs (181 atoms): 152 to 179 s each on one H100.", "r²SCAN relaxation and single point, in our DFT code, 5 runs (180 to 181 atoms): 13 to 21 s each on one H100.", "HSE06 relaxation and single point, in our DFT code, 2 runs (181 atoms): 28 s each on one H100."]}